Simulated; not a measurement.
{"formula": "YZrO3", "space_group": "C2", "property": "spontaneous polarisation and its reversal", "method": {"name": "r²SCAN, with a search for a non-polar structure from which the Berry phase could be followed, at 0 K", "program": "The DFT code, with our own scripts for that search", "known_error": "In our tests on eight crystals a second program repeated the reference's energy within about 4 meV per atom, but those references all had sound paths to their crystals, and lay less than 200 meV per atom above them."}, "notes": ["The reference was relaxed with its symmetry held, and is given with its own axes, origin and order of sites.", "The search went on to far references, which take a large shear, or a shift of over 1.2 Å for some atom or 0.56 Å as a root mean square.", "Of six far references that were found, DFT was given only the two that a learned potential, PET-OMat, chose after relaxing each itself. No value here is the potential's.", "References were sought only in the crystal's primitive cell. An antipolar order that needs a larger cell wasn't tried, and could lie far lower, even below the crystal."], "caution": "Some of these results are doubtful; see the notes after them.", "structure": {"cell": {"a": 14.656, "b": 10.292, "c": 10.336, "beta": 134.8}, "sites": [["Y", "2a", 0, 0, 0], ["Y", "2a", 0, 0.4982, 0], ["Y", "4c", 0.0213, 0.2134, 0.7583], ["Y", "4c", 0.0207, 0.7142, 0.2826], ["Y", "4c", 0.2316, 0.9823, 0.461], ["Zr", "2b", 0, 0.4646, 0.5], ["Zr", "2b", 0, 0.968, 0.5], ["Zr", "4c", 0.2286, 0.4822, 0.9979], ["Zr", "4c", 0.2363, 0.7163, 0.7608], ["Zr", "4c", 0.2386, 0.215, 0.7173], ["O", "4c", 0.1135, 0.8464, 0.2172], ["O", "4c", 0.1161, 0.3515, 0.0067], ["O", "4c", 0.1187, 0.338, 0.4819], ["O", "4c", 0.1232, 0.1407, 0.2397], ["O", "4c", 0.1254, 0.5916, 0.5353], ["O", "4c", 0.1281, 0.6257, 0.9997], ["O", "4c", 0.1304, 0.086, 0.7255], ["O", "4c", 0.1304, 0.8399, 0.786], ["O", "4c", 0.1444, 0.5833, 0.2758], ["O", "4c", 0.1478, 0.8501, 0.5417], ["O", "4c", 0.1502, 0.0765, 0.0107], ["O", "4c", 0.1603, 0.3518, 0.7804]], "relaxed_in": "r²SCAN", "starting_structure": "a calculated one from the Alexandria database"}, "values": {"spontaneous_polarisation_μC_per_cm2": null, "switching_barrier_upper_bound_meV_per_atom": null, "polar_well_depth_upper_bound_meV_per_atom": null, "ideal_switching_field_upper_bound_MV_per_cm": null, "reference_energy_above_the_crystal_meV_per_atom": 192, "reference_structure": {"space_group": "C2/m", "cell": {"a": 15.119, "b": 9.534, "c": 10.833, "beta": 134.24}, "sites": [["Y", "4e", 0.25, 0.25, 0], ["Y", "4h", 0, 0.207, 0.5], ["Y", "4i", 0.2598, 0, 0.2902], ["Y", "4i", 0.2674, 0, 0.7845], ["Zr", "4f", 0.25, 0.25, 0.5], ["Zr", "4g", 0, 0.2003, 0], ["Zr", "4i", 0.0026, 0, 0.7469], ["Zr", "4i", 0.4959, 0, 0.7467], ["O", "4i", 0.0892, 0, 0.0073], ["O", "4i", 0.0921, 0, 0.5063], ["O", "4i", 0.3195, 0, 0.6452], ["O", "4i", 0.3383, 0, 0.1828], ["O", "8j", 0.0761, 0.3507, 0.9486], ["O", "8j", 0.0973, 0.351, 0.4625], ["O", "8j", 0.1145, 0.1412, 0.2742], ["O", "8j", 0.1213, 0.1356, 0.7702]]}}, "ground_state": {"method": "r²SCAN", "program": "dft", "energy_above_hull_meV_per_atom": 87, "magnetic_order": "none"}, "notes_on_the_results": {"notes": ["Those differ slightly, which adds to the error of any difference between the runs, and can by itself fail a check.", "No polarisation or barrier is given. The reference is a non-polar structure halfway to the reversed crystal, but it has no gap, or one under 0.15 eV, in r²SCAN (whose gaps are usually too narrow). Each atom is taken straight to a nearby place of its kind in the reversed copy, so routes on which a group turns far, and most on which layers slide, aren't tried.", "With no path to it, a reference this high says little of how firmly the crystal is polar, and no depth is given for the polar well.", "A far one, in space group P-1, lies 39.2 meV per atom above the crystal. It gives no polarisation, since on the way to it the gap closes, or falls under 0.15 eV, in r²SCAN (whose gaps are usually too narrow).", "A far one, in space group P-1, lies 47.5 meV per atom above the crystal. It gives no polarisation, since on the way to it the gap closes, or falls under 0.15 eV, in r²SCAN (whose gaps are usually too narrow).", "The remaining notes are on the crystal's structure and ground state.", "Learned potentials relaxed some other structures of this formula and put them higher, and DFT didn't calculate them, so one may still be lower.", "At its size, the gap in r²SCAN is typically 20 to 40% too narrow, by our tests, and can be under half the real one."]}, "run_times": {"this_property": ["r²SCAN relaxation, 5 runs (40 atoms): from 33 s (32 k-points, 10 steps) to 2.2 min (48 k-points, 20 steps) on 16 vCPUs (AMD EPYC), summing to 6.6 min.", "r²SCAN single point, 4 runs (40 atoms): from 18 s (72 k-points) to 41 s (96 k-points) on 16 vCPUs (AMD EPYC), summing to 2.2 min.", "The learned potential PET-OMat, screening of polarisation-switching paths (40 atoms, 6 paths): 37 s on 4 vCPUs (Intel Xeon).", "r²SCAN single point with band energies, 5 runs (40 atoms, 48 k-points): from 24 s (bands at 22 k-points) to 70 s (bands at 113 k-points) on 16 vCPUs (AMD EPYC), summing to 3.4 min.", "r²SCAN single point with Berry-phase polarisation, 12 runs (40 atoms, 3×3×3 k-mesh): 15 to 25 s each on 16 vCPUs (AMD EPYC), summing to 4.2 min.", "r²SCAN single point with Berry-phase polarisation, 2 runs (40 atoms, 3×3×3 k-mesh): 3.0 to 3.1 min each on 16 vCPUs (AMD EPYC).", "r²SCAN single point with Berry-phase polarisation, stopped by an error, 4 runs (40 atoms, 3×3×3 k-mesh): 41 s to 4.6 min each on 16 vCPUs (AMD EPYC), summing to 10 min.", "Together these used 8.8 vCPU-hours."]}}